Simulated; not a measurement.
{"material": "AuGa₂ on c-BN(001)", "family": "contacts to nitride semiconductors", "design": {"semiconductor": "c-BN", "face": "(001)", "contact": "AuGa2"}, "name": "AuGa₂ on c-BN(001)", "semiconductor": "c-BN", "semiconductor_face": "(001)", "contact": "AuGa2", "contact_structure": "fluorite type", "contact_space_group": "Fm-3m", "spin": "none, so any magnetic order is left out", "terminating_element": null, "segregated_element": null, "method": "Periodic cells of alternating semiconductor and contact, each with two interfaces and its own orientation of the contact, which takes the strain. The learned potential PET-MAD chose each cell's endings and arrangement. Our DFT code then relaxed all but the semiconductor's middle in r²SCAN (PAW, 480 eV). A barrier joins r²SCAN's Fermi level to the bulk's HSE06 band edges through the electrostatic potential in that middle, with spin–orbit coupling in the valence edge. It and the interface energy are means of the cell's two interfaces. The interface energy is against the bulk semiconductor and the strained contact, whose strain energy is the learned potential's, at the chemical potentials given, which are in the middle of any range that is left free, and against the pure element for any added atoms. That with no reservoir has each cell at the potentials that favour it least, of those that the two crystals allow. A relaxation has settled once its forces are under 0.12 eV/Å and the next step promises under 0.03 eV, or once they are under 0.35 eV/Å and two steps have gained under 0.03 eV.", "check_against_measurements": {"summary": "This method failed its comparison with measurements on such contacts. Against published electron barriers of 13 contacts on GaN and AlN, it was 1.16 eV off (root mean square), though studies of n-type and p-type layers differ by more than that among themselves. Within one study, the difference between two contacts was 1.00 eV off, which is worse than the 0.42 eV of predicting none. AlGaN₂, BN, most compounds and interface energies are unchecked. That comparison came before the search was made to favour stoichiometric faces, and a rerun of most of its cases was still worse than predicting none. The calculated gaps of GaN and AlN are 3.15 and 5.61 eV, against a measured 3.43 (Liu et al., MRS Proceedings) and 6.02 (Physical Review B 82, 075208, 2010). So these values are this method's, and aren't known to be a real contact's.", "properties": {}}, "notes": ["with one cell, the barrier is that of the arrangement found, and another search could give a different one", "every interface is clean and at 0 K; the search lets the outer 3 to 4 Å of each crystal mix, which for a reactive metal can take up most or all of the contact, as that may be only 11 Å thick", "the search is short and can miss the lowest arrangement, and the barriers have no image lowering or band bending", "the k-mesh is shifted to leave out the zone's centre, so states at a band's very edge aren't sampled; a negative barrier means that the Fermi level lies in the band, and its size is rough", "VASP supplied the band edges' small steps from the k-mesh to the true extrema, and the spin–orbit shift", "in choosing the cells, any more or less N than a stoichiometric face has was priced at whichever end of the semiconductor's range of chemical potentials favours it least"], "electron_barrier_eV": 3.9, "hole_barrier_eV": 1.88, "hse06_band_gap_eV": 5.78, "interface_energy_J_per_m2": 4.12, "interface_energy_with_no_reservoir_J_per_m2": 4.52, "values_are": "means over the cells", "cells_without_a_result": 0, "barrier_standard_error_eV": 0.45, "barrier_standard_error_is": "from the difference between a cell's two interfaces", "chemical_potentials_against_the_elements_eV": {"B": -1.32, "N": -1.32, "Au": -0.34, "Ga": -0.17}, "cells": [{"contact_face": "(100)", "contact_strains_percent": [-6.3, -6.3], "area_angstrom2": 32.6, "formula": "Au8B45Ga18N46", "electron_barrier_eV": 3.9, "hole_barrier_eV": 1.88, "interface_energy_J_per_m2": 4.12, "rough_electron_barriers_at_the_semiconductors_upper_and_lower_faces_from_the_field_in_its_middle_eV": [4.35, 3.45], "k_mesh": [6, 6, 1], "largest_force_eV_per_angstrom": 0.327, "relaxation_settled": true, "thickest_mixed_layer_angstrom": 0.4, "contact_atoms": 26, "contact_atoms_over_3.6_angstrom_from_the_semiconductors": 17, "structure_from_the_learned_potential": {"lattice_angstrom": [[2.555, 5.11, 0.0], [-5.11, 2.555, 0.0], [0.373, -2.957, 31.152]], "species": ["Au", "Au", "N", "Ga", "Ga", "B", "B", "B", "N", "N", "N", "N", "N", "B", "B", "B", "B", "B", "N", "N", "N", "N", "N", "B", "B", "B", "B", "B", "N", "N", "N", "N", "N", "B", "B", "B", "B", "B", "N", "N", "N", "N", "N", "B", "B", "B", "B", "B", "N", "N", "N", "N", "N", "B", "B", "B", "B", "B", "N", "N", "N", "N", "N", "B", "B", "B", "B", "B", "N", "N", "N", "N", "N", "B", "B", "B", "B", "B", "N", "N", "N", "N", "N", "B", "B", "B", "B", "B", "N", "N", "N", "N", "N", "B", "B", "Ga", "Ga", "Ga", "Ga", "Au", "Au", "Ga", "Ga", "Ga", "Ga", "Au", "Au", "Ga", "Ga", "Ga", "Ga", "Au", "Au", "Ga", "Ga", "Ga", "Ga"], "cartesian_positions_angstrom": [[1.473, 3.485, -9.516], [-2.176, 2.386, -9.226], [1.274, 5.152, -8.055], [-2.049, 5.086, -7.8], [-0.048, 2.539, -7.753], [0.047, 5.123, -7.183], [-2.492, 2.535, -7.119], [2.268, 5.09, -7.027], [-2.555, 3.753, -6.33], [-2.57, 1.289, -6.312], [0.012, 1.211, -6.302], [-0.01, 3.901, -6.289], [-2.54, 6.434, -6.288], [-3.818, 3.819, -5.428], [1.266, 3.811, -5.419], [-1.273, 3.836, -5.419], [-1.3, 6.399, -5.393], [-1.27, 1.292, -5.378], [1.278, 2.547, -4.534], [-1.29, 5.115, -4.517], [-1.27, 2.561, -4.512], [1.267, 5.115, -4.503], [-3.826, 2.55, -4.496], [-0.011, 5.11, -3.604], [-2.552, 2.557, -3.597], [-2.562, 5.11, -3.616], [-0.0, 0.0, -3.602], [0.01, 2.554, -3.611], [0.0, 6.387, -2.71], [-2.555, 3.832, -2.71], [-2.555, 6.387, -2.71], [0.0, 1.278, -2.71], [0.0, 3.832, -2.71], [1.278, 3.832, -1.807], [-1.278, 1.278, -1.807], [-1.278, 3.832, -1.807], [-1.278, 6.387, -1.807], [-3.832, 3.832, -1.807], [1.278, 5.11, -0.903], [-1.278, 2.555, -0.903], [-1.278, 5.11, -0.903], [-3.832, 2.555, -0.903], [-3.832, 5.11, -0.903], [-2.555, 5.11, 0.0], [0.0, 0.0, 0.0], [0.0, 2.555, 0.0], [0.0, 5.11, 0.0], [-2.555, 2.555, 0.0], [-2.555, 6.387, 0.903], [0.0, 1.278, 0.903], [0.0, 3.832, 0.903], [0.0, 6.387, 0.903], [-2.555, 3.832, 0.903], [-1.278, 3.832, 1.807], [-1.278, 6.387, 1.807], [-3.832, 3.832, 1.807], [1.278, 3.832, 1.807], [-1.278, 1.278, 1.807], [-1.278, 5.11, 2.71], [-3.832, 2.555, 2.71], [-3.832, 5.11, 2.71], [1.278, 5.11, 2.71], [-1.278, 2.555, 2.71], [0.004, 2.556, 3.612], [0.002, 5.11, 3.607], [-2.555, 2.552, 3.606], [-2.557, 5.112, 3.612], [0.001, -0.003, 3.61], [-2.559, 1.277, 4.503], [0.004, 3.835, 4.508], [-2.551, 3.828, 4.504], [-2.552, 6.388, 4.508], [-0.002, 1.275, 4.505], [1.281, 3.838, 5.405], [-1.281, 1.281, 5.404], [-3.829, 3.83, 5.403], [-1.275, 6.382, 5.407], [-1.273, 3.834, 5.41], [-3.83, 5.112, 6.296], [-3.82, 2.543, 6.3], [1.27, 5.122, 6.302], [-1.27, 2.556, 6.311], [-1.281, 5.108, 6.312], [-5.107, 2.556, 7.183], [-0.008, 2.554, 7.214], [-2.541, 5.115, 7.213], [-0.026, 5.134, 7.247], [-2.523, 2.533, 7.246], [0.064, 1.277, 8.071], [-2.614, 6.392, 8.072], [-2.573, 3.84, 8.109], [0.022, 3.828, 8.111], [0.001, 6.389, 8.113], [-3.822, 3.827, 8.881], [1.271, 3.846, 8.885], [-1.23, 0.849, 9.537], [-1.32, 6.825, 9.54], [-1.278, 3.836, 9.636], [-3.832, 5.11, 10.63], [-1.565, 5.527, 11.643], [-0.978, 2.13, 11.648], [1.284, 2.552, 13.316], [-1.272, 3.829, 13.587], [0.004, 6.382, 13.489], [2.559, 5.108, 13.149], [0.774, 4.437, 15.063], [-3.322, 3.218, 15.056], [2.558, 5.112, 16.825], [0.005, 6.39, 16.657], [-1.273, 3.831, 16.646], [1.284, 2.548, 16.806], [-0.726, 1.986, 18.402], [-1.819, 5.675, 18.4], [1.293, 2.531, 19.996], [-1.172, 3.845, 20.248], [0.018, 6.324, 20.133], [2.49, 5.067, 19.971]]}, "structure_relaxed_in_r2scan": {"lattice_angstrom": [[2.555, 5.11, 0.0], [-5.11, 2.555, 0.0], [0.286, -2.902, 30.979]], "species": ["Au", "Au", "N", "Ga", "Ga", "B", "B", "B", "N", "N", "N", "N", "N", "B", "B", "B", "B", "B", "N", "N", "N", "N", "N", "B", "B", "B", "B", "B", "N", "N", "N", "N", "N", "B", "B", "B", "B", "B", "N", "N", "N", "N", "N", "B", "B", "B", "B", "B", "N", "N", "N", "N", "N", "B", "B", "B", "B", "B", "N", "N", "N", "N", "N", "B", "B", "B", "B", "B", "N", "N", "N", "N", "N", "B", "B", "B", "B", "B", "N", "N", "N", "N", "N", "B", "B", "B", "B", "B", "N", "N", "N", "N", "N", "B", "B", "Ga", "Ga", "Ga", "Ga", "Au", "Au", "Ga", "Ga", "Ga", "Ga", "Au", "Au", "Ga", "Ga", "Ga", "Ga", "Au", "Au", "Ga", "Ga", "Ga", "Ga"], "cartesian_positions_angstrom": [[1.506, 3.471, -9.503], [-2.076, 2.293, -9.207], [1.266, 5.152, -8.103], [-2.08, 5.077, -7.764], [-0.007, 2.571, -7.735], [0.018, 5.125, -7.213], [-2.488, 2.522, -7.108], [2.256, 5.099, -7.048], [-2.558, 3.737, -6.336], [-2.564, 1.287, -6.314], [0.015, 1.22, -6.326], [-0.004, 3.903, -6.295], [-2.538, 6.439, -6.325], [-3.826, 3.808, -5.435], [1.266, 3.817, -5.432], [-1.264, 3.824, -5.424], [-1.303, 6.407, -5.405], [-1.269, 1.296, -5.386], [1.284, 2.54, -4.538], [-1.291, 5.108, -4.525], [-1.267, 2.559, -4.504], [1.273, 5.118, -4.514], [-3.839, 2.556, -4.5], [-0.004, 5.111, -3.614], [-2.562, 2.556, -3.609], [-2.556, 5.108, -3.619], [-0.007, 0.001, -3.604], [0.011, 2.552, -3.614], [0.0, 6.387, -2.71], [-2.555, 3.832, -2.71], [-2.555, 6.387, -2.71], [0.0, 1.278, -2.71], [0.0, 3.832, -2.71], [1.278, 3.832, -1.807], [-1.278, 1.278, -1.807], [-1.278, 3.832, -1.807], [-1.278, 6.387, -1.807], [-3.832, 3.832, -1.807], [1.278, 5.11, -0.903], [-1.278, 2.555, -0.903], [-1.278, 5.11, -0.903], [-3.832, 2.555, -0.903], [-3.832, 5.11, -0.903], [-2.555, 5.11, 0.0], [0.0, 0.0, 0.0], [0.0, 2.555, 0.0], [0.0, 5.11, 0.0], [-2.555, 2.555, 0.0], [-2.555, 6.387, 0.903], [0.0, 1.278, 0.903], [0.0, 3.832, 0.903], [0.0, 6.387, 0.903], [-2.555, 3.832, 0.903], [-1.278, 3.832, 1.807], [-1.278, 6.387, 1.807], [-3.832, 3.832, 1.807], [1.278, 3.832, 1.807], [-1.278, 1.278, 1.807], [-1.278, 5.11, 2.71], [-3.832, 2.555, 2.71], [-3.832, 5.11, 2.71], [1.278, 5.11, 2.71], [-1.278, 2.555, 2.71], [-0.001, 2.56, 3.612], [-0.001, 5.107, 3.612], [-2.554, 2.548, 3.612], [-2.554, 5.108, 3.612], [0.0, 0.006, 3.612], [-2.558, 1.272, 4.517], [0.001, 3.834, 4.521], [-2.552, 3.827, 4.512], [-2.558, 6.39, 4.509], [-0.0, 1.283, 4.517], [1.278, 3.835, 5.423], [-1.282, 1.282, 5.421], [-3.827, 3.827, 5.42], [-1.28, 6.39, 5.419], [-1.278, 3.834, 5.425], [-3.832, 5.107, 6.308], [-3.828, 2.545, 6.32], [1.266, 5.122, 6.314], [-1.275, 2.559, 6.326], [-1.276, 5.111, 6.32], [-5.114, 2.556, 7.194], [-0.007, 2.554, 7.218], [-2.543, 5.117, 7.214], [-0.025, 5.137, 7.259], [-2.532, 2.534, 7.258], [0.072, 1.275, 8.089], [-2.625, 6.393, 8.089], [-2.583, 3.854, 8.13], [0.028, 3.818, 8.132], [0.001, 6.391, 8.133], [-3.826, 3.837, 8.892], [1.273, 3.836, 8.891], [-1.229, 0.874, 9.516], [-1.327, 6.794, 9.516], [-1.277, 3.834, 9.606], [-3.834, 5.116, 10.652], [-1.537, 5.533, 11.651], [-1.018, 2.128, 11.651], [1.274, 2.561, 13.268], [-1.269, 3.833, 13.57], [0.005, 6.377, 13.525], [2.548, 5.107, 13.121], [0.743, 4.415, 15.071], [-3.307, 3.245, 15.031], [2.556, 5.128, 16.77], [0.006, 6.403, 16.592], [-1.284, 3.817, 16.628], [1.27, 2.537, 16.772], [-0.729, 1.982, 18.356], [-1.83, 5.696, 18.301], [1.291, 2.557, 19.875], [-1.206, 3.866, 20.129], [-0.023, 6.336, 20.031], [2.455, 5.057, 19.823]]}}], "notes_on_the_results": {"notes": ["the search could add or remove atoms at the chemical potentials given, as if from a reservoir, and the interface energy includes what that gained; had the two crystals been their only source, with pure elements left over, the same cells would give 4.52 J/m², or less if those elements reacted in turn"]}, "run_times": ["structure search with the learned potential PET-MAD (117 atoms): 507 s on 16 vCPUs (Intel Xeon).", "r²SCAN relaxation in our DFT code (117 atoms): 152 s on 16 vCPUs (Intel Xeon).", "r²SCAN single point in our DFT code (117 atoms): 504 s on 16 vCPUs (Intel Xeon)."]}